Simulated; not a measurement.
{"formula": "Sr3In8", "space_group": "Immm", "property": "optical response and colour of a metal", "method": {"name": "r²SCAN", "program": "dft", "known_error": "In our tests on 21 metals, its reflectance near 633 nm missed the measured one by 4 percentage points in the median, but by 19 to 28 in copper, TiN and AuAl₂, and in an earlier test by 38 in VN."}, "notes": ["The spectrum is that of independent particles, without local fields or spin–orbit coupling. The free electrons' damping isn't calculated, but taken as 0.1 eV. The transitions between bands are smeared by 0.1 eV, and their lifetimes, which would smooth peaks and dips, are left out.", "A reflectance is a flat surface's at normal incidence, and the colour is that of its mirror reflection in daylight. They and ε are means over polarisations. The film is free-standing and has that mean ε, and the sunlight is AM1.5G. The sphere is far smaller than the wavelength, and a value for a range is a mean over photon energy. The dip is the lowest clear local minimum from 390 to 750 nm, and its place is only rough.", "The lowest plasmon is taken as the first energy at which ε₁ rises through zero with an ε₂ under 2, or under 5 if that zero is sharp. The strongest peak of energy loss can lie far higher. Over 8 eV ε₁ often grazes zero, so the plasmon can be many eV wide, and another zero could have counted. Its energy hasn't been tested against measurement."], "structure": {"cell": {"a": 4.785, "b": 4.868, "c": 29.049}, "sites": [["Sr", "2a", 0, 0, 0], ["Sr", "4j", 0.5, 0, 0.3542], ["In", "4i", 0, 0, 0.2507], ["In", "4i", 0, 0, 0.4519], ["In", "4j", 0.5, 0, 0.0945], ["In", "4j", 0.5, 0, 0.1907]], "relaxed_in": "r²SCAN", "starting_structure": "a calculated one from the Open Quantum Materials Database"}, "values": {"unscreened_plasma_energy_of_free_electrons_eV": 3.79, "least_unscreened_plasma_energy_over_polarisations_eV": 1.68, "polarisation_of_plasmon_and_onset": "along a", "lowest_plasmon_eV": 10.62, "interband_onset_eV": null, "reflectance_percent": {"450 nm": 55, "550 nm": 55, "633 nm": 57, "650 nm": 58}, "permittivity_at_633_nm": {"ε1": -2.8, "ε2": 22}, "dip_in_reflectance": {"wavelength_nm": 550, "reflectance_percent": 55}, "interband_ε2": {"0.5 eV": 36, "0.75 eV": 27, "1 eV": 20, "1.25 eV": 19, "1.5 eV": 28, "2 eV": 22, "3 eV": 14, "5 eV": 4.3}, "plasmonic_quality_−ε1/ε2_at_633_nm": 0.13, "colour_CIELAB": {"L*": 79, "a*": 1, "b*": 0, "C*": 1}, "sunlight_absorbed_by_an_opaque_piece_percent": 42, "daylight_through_a_10_nm_film_percent": 21, "width_of_hyperbolic_range_eV": 0.0, "absorption_of_a_small_sphere_in_water_um2_per_um3": {"400 to 700 nm": 15, "700 to 1350 nm": 5.4}, "mean_interband_ε2_from_800_to_2500_nm": 25}, "ground_state": {"method": "r²SCAN", "program": "dft", "energy_above_hull_meV_per_atom": 36, "magnetic_order": "none"}, "notes_on_the_results": {"notes": ["The free electrons' plasma energy is 3.79 eV (4.5 along a, 4.4 along b and 1.7 along c). The plasmon is given for light polarised along a, where the crystal conducts best. That polarisation's ε₁ first rises through zero at 1.13 eV, but with an ε₂ of 11 that is too damped to count as a plasmon. The lowest zero that is sharp, or has little loss, is the plasmon at 10.62 eV.", "Up to 8 eV, the mean ε₂ of the transitions between bands has a local peak of 31 at 1.6 eV. For light polarised along a, the ε₂ of the transitions between bands is already over 1 at 0.3 eV, the lowest energy that is looked at, so no onset is given. A clear window, in which it stays under 1 just above the plasmon, is looked for only where the plasmon lies under 5 eV.", "At 633 nm, depending on the polarisation, it reflects 51% along a, 61% along b and 60% along c, a contrast of 10 points.", "The absorption of a small sphere of it in water has no strong, clear peak between 0.5 and 5 eV, but rises to 122 μm² per μm³ by 5 eV. The sphere's plasmon needs ε₁ near −3.5 and a small ε₂.", "From 0.3 eV, the lowest energy that is looked at, to 1.13 eV, ε₁ is negative for one polarisation and positive for another, and that is the widest of several such stretches. But to count as hyperbolic it has to be larger in size than ε₂ in both, and no such range is 0.05 eV wide. Within that stretch it comes nearest at 0.38 eV, where ε is −113 + 48i along a, −98 + 77i along b and 40 + 53i along c."]}, "run_times": {"this_property": ["r²SCAN single point with independent-particle optics (11 atoms, 200 k-points, 175 bands, k·p interpolation between the k-points): 4.1 min on 4 vCPUs (AMD EPYC)."]}}